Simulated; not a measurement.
{"material": "Pt(111) on SnO₂(101) (rutile structure)", "family": "metal films on oxides and halides", "design": {"metal": "Pt(111)", "substrate": "SnO2(101)"}, "interface": "Pt(111) on SnO₂(101) (rutile structure)", "metal_structure": "fcc", "model": "A clean film on a clean face, at 0 K. It is strained to a common cell with at least six of its atoms to a layer, and never to a smaller one or a multiple of that, even where the two lattices match, so it usually meets the face at many different sites. The work of adhesion is the work to part them, or twice the metal's surface energy if that is less. The contact angle follows from it by the Young–Dupré equation.", "method": "r²SCAN+rVV10 with PAW at 450 eV, in the DFT code. The learned potential PET-MAD searched for the face's reconstruction and the film's placing, and DFT relaxed the lowest that it found, with the ceramic's lower half held and the film's outer layers rigid. There is no dipole correction. Each material's crystal and surface energy, and an insulator's band edges, were calculated once beforehand, and aren't among this design's timed runs.", "check_against_measurements": {"summary": "The work of adhesion was compared with published wetting, mostly read at second hand (Harding 1970, Ogino 1973, Li 1992, Gladkikh 2015, and others). Nearly all is of liquid drops, whose works were divided by 0.78, the median ratio of the liquids' measured tensions to the calculated surface energies. On 46 pairs, changes were 0.73 J/m² off, against 0.84 for predicting none, but changes of substrate alone were no better than predicting none, and Fe, Co and Ni on silica came out about 1 J/m² too low. So the least change is supported only for a change of metal. A single contact angle, fitted to all pairs, does better, at 0.60. Pairs that reacted in the laboratory were left out, though some are allowed here, such as Ti on MgO. The angle was not scored, and the height and the barrier are unchecked. Three pairs that were found later, on Y₂O₃ and BaTiO₃, were missed by 0.4 to 0.6 J/m², and leave those figures nearly as they are. Only 16 of the listed crystals were compared, so the rest are unchecked, as are films of Sb, Bi and compounds.", "properties": {"work of adhesion": {"bar": "missed, with an error in a change of 0.73 J/m² where at most 0.45 was allowed, and 73% of signs right where 80% were needed", "least_change_taken_as_resolved": "0.8 J/m²"}}, "failed": {"a work of adhesion's change between two substrates": "an error in a change of 0.68 J/m², against a bar of 0.45 and 0.60 for predicting no change"}}, "warnings": ["A barrier below about 1 eV may be no barrier at all, since r²SCAN's Fermi level stops near its own conduction edge, which lies up to 0.8 eV below HSE06's."], "work_of_adhesion_J_per_m2": 1.73, "work_to_part_J_per_m2": 1.73, "work_to_part_before_sides_relax_J_per_m2": 2.54, "work_to_part_by_PET_MAD_J_per_m2": 1.19, "given_back_as_sides_relax_J_per_m2": {"film": 0.21, "ceramic": 0.6}, "contact_angle_degrees": 100, "metal_surface_energy_J_per_m2": 2.1, "ceramic_surface_energy_mean_of_both_faces_J_per_m2": 1.94, "first_layer_above_highest_ceramic_atom_angstrom": 1.88, "first_layer_to_nearest_ceramic_atom": {"Pt–O": {"least_angstrom": 2.09, "mean_angstrom": 2.53, "film_atoms": 17, "film_atoms_near_the_least": 8, "near_means_within_angstrom": 0.35}, "Pt–Sn": {"least_angstrom": 2.64, "mean_angstrom": 3.02, "film_atoms": 17, "film_atoms_near_the_least": 8, "near_means_within_angstrom": 0.35}}, "in_the_top_angstrom_of_a_cell_of_the_bare_face": "2 O and 2 Sn", "area_angstrom2": 108.6, "film_principal_strains": [0.0241, -0.0649], "angle_as_laid_between_film_shortest_in_plane_bond_and_face_shortest_repeat_degrees": 15.0, "k_mesh": [3, 2, 1], "electron_barrier_with_HSE06_edges_eV": 0.49, "ceramic_HSE06_gap_on_its_mesh_eV": 2.92, "barrier_range_over_the_middle_atoms_eV": 0.4, "barrier_definition": "The bulk's HSE06 conduction edge, lined up on the electrostatic potential at the slab's middle atoms, less the slab's r²SCAN+rVV10 Fermi level. The range is the span of those atoms' line-ups. That span is between single sites of a thin, relaxed slab, and isn't the mean's error. In 173 test designs the innermost atoms alone moved the mean by at most about 0.25 eV.", "bulk_HSE06_and_r2SCAN_edges_seconds_on_16_CPUs": 33, "structure_relaxed_by_PET_MAD": {"cell_angstrom": [[0.0, -9.492, 0.0], [11.445, -4.746, 0.0], [0.0, 0.0, 29.584]], "elements": ["O", "O", "O", "O", "O", "O", "O", "O", "Sn", "Sn", "Sn", "Sn", "Sn", "Sn", "Sn", "Sn", "O", "O", "O", "O", "O", "O", "O", "O", "O", "O", "O", "O", "O", "O", "O", "O", "Sn", "Sn", "Sn", "Sn", "Sn", "Sn", "Sn", "Sn", "O", "O", "O", "O", "O", "O", "O", "O", "O", "O", "O", "O", "O", "O", "O", "O", "Sn", "Sn", "Sn", "Sn", "Sn", "Sn", "Sn", "Sn", "O", "O", "O", "O", "O", "O", "O", "O", "O", "O", "O", "O", "O", "O", "O", "O", "Sn", "Sn", "Sn", "Sn", "Sn", "Sn", "Sn", "Sn", "O", "O", "O", "O", "O", "O", "O", "O", "Pt", "Pt", "Pt", "Pt", "Pt", "Pt", "Pt", "Pt", "Pt", "Pt", "Pt", "Pt", "Pt", "Pt", "Pt", "Pt", "Pt", "Pt", "Pt", "Pt", "Pt", "Pt", "Pt", "Pt", "Pt", "Pt", "Pt", "Pt", "Pt", "Pt", "Pt", "Pt", "Pt", "Pt", "Pt", "Pt", "Pt", "Pt", "Pt", "Pt", "Pt", "Pt", "Pt", "Pt", "Pt", "Pt", "Pt", "Pt", "Pt", "Pt", "Pt", "Pt", "Pt", "Pt", "Pt", "Pt", "Pt", "Pt", "Pt", "Pt", "Pt", "Pt", "Pt", "Pt", "Pt", "Pt", "Pt", "Pt"], "positions_angstrom": [[0.983, -6.24, 5.5], [0.983, -1.494, 5.5], [6.706, -6.24, 5.5], [6.706, -10.986, 5.5], [3.845, -5.627, 5.5], [3.845, -10.373, 5.5], [9.567, -5.627, 5.5], [9.567, -10.373, 5.5], [5.083, -6.936, 6.372], [5.083, -2.191, 6.372], [10.806, -6.936, 6.372], [10.806, -11.682, 6.372], [2.222, -9.676, 6.372], [2.222, -4.93, 6.372], [7.944, -9.676, 6.372], [7.944, -4.93, 6.372], [3.373, -8.028, 7.063], [3.373, -3.282, 7.063], [9.096, -8.028, 7.063], [9.096, -12.774, 7.063], [0.512, -8.584, 7.063], [0.512, -3.838, 7.063], [6.234, -8.584, 7.063], [6.234, -3.838, 7.063], [4.89, -6.2, 8.25], [4.89, -10.946, 8.25], [10.613, -6.2, 8.25], [10.613, -10.946, 8.25], [2.029, -5.666, 8.251], [2.029, -0.92, 8.251], [7.751, -5.666, 8.251], [7.751, -10.412, 8.251], [3.218, -7.165, 8.975], [3.218, -2.419, 8.975], [8.941, -7.165, 8.975], [8.941, -11.911, 8.975], [0.357, -9.447, 8.975], [0.357, -4.701, 8.975], [6.079, -9.447, 8.975], [6.079, -4.701, 8.975], [4.428, -8.57, 9.797], [4.428, -3.824, 9.797], [10.15, -8.57, 9.797], [10.15, -13.316, 9.797], [1.566, -8.041, 9.797], [1.566, -3.295, 9.797], [7.289, -8.041, 9.797], [7.289, -3.295, 9.797], [0.261, -5.628, 10.862], [0.266, -0.869, 10.866], [5.98, -5.615, 10.854], [5.987, -10.371, 10.842], [3.124, -6.238, 10.86], [3.122, -1.508, 10.863], [8.837, -6.228, 10.848], [8.854, -10.993, 10.849], [1.438, -7.121, 11.652], [1.421, -2.372, 11.657], [7.154, -7.122, 11.636], [7.168, -11.874, 11.619], [4.296, -9.489, 11.616], [4.288, -4.73, 11.648], [10.018, -9.504, 11.661], [10.018, -4.734, 11.642], [5.441, -7.97, 12.43], [5.487, -3.234, 12.448], [11.167, -7.983, 12.456], [11.22, -12.763, 12.5], [2.609, -8.641, 12.445], [2.591, -3.861, 12.481], [8.33, -8.618, 12.461], [8.347, -3.858, 12.478], [1.376, -6.247, 13.528], [1.386, -1.59, 13.593], [7.002, -6.219, 13.495], [7.068, -10.933, 13.447], [4.186, -5.542, 13.537], [4.266, -10.314, 13.506], [9.895, -5.669, 13.483], [9.916, -10.429, 13.54], [5.287, -7.059, 14.276], [5.425, -2.292, 14.286], [11.019, -7.109, 14.328], [11.149, -11.866, 14.366], [2.562, -9.537, 14.304], [2.451, -4.7, 14.35], [8.192, -9.544, 14.327], [8.219, -4.825, 14.307], [3.499, -7.776, 14.999], [3.742, -3.124, 15.012], [9.165, -7.945, 15.035], [9.466, -12.847, 15.09], [0.804, -8.866, 15.02], [0.495, -4.06, 14.988], [6.408, -8.599, 15.057], [6.632, -3.776, 15.03], [10.666, -15.878, 16.914], [9.741, -13.404, 17.078], [8.87, -10.899, 16.804], [8.834, -17.814, 17.066], [7.95, -15.4, 16.846], [13.209, -16.594, 17.112], [12.474, -13.98, 17.038], [11.706, -11.502, 16.972], [11.387, -18.458, 17.009], [15.712, -17.354, 17.039], [15.057, -14.775, 16.904], [14.693, -12.229, 17.029], [13.894, -19.263, 16.981], [6.939, -13.059, 17.058], [17.614, -15.39, 16.778], [17.58, -22.293, 17.071], [16.608, -19.864, 16.849], [10.787, -17.283, 19.436], [10.077, -14.748, 19.382], [9.41, -12.244, 19.455], [8.719, -9.761, 19.319], [8.107, -16.742, 19.438], [13.481, -17.903, 19.491], [12.78, -15.322, 19.421], [12.112, -12.812, 19.451], [11.42, -10.302, 19.404], [16.159, -18.489, 19.416], [15.502, -15.967, 19.414], [14.831, -13.447, 19.436], [14.155, -20.448, 19.398], [18.838, -19.002, 19.421], [18.177, -16.505, 19.376], [17.505, -14.019, 19.438], [16.869, -21.003, 19.36], [10.858, -18.654, 21.817], [10.185, -16.142, 21.817], [9.512, -13.629, 21.817], [8.838, -11.117, 21.817], [8.165, -8.604, 21.817], [13.551, -19.213, 21.817], [12.878, -16.7, 21.817], [12.204, -14.188, 21.817], [11.531, -11.675, 21.817], [16.244, -19.771, 21.817], [15.571, -17.258, 21.817], [14.897, -14.746, 21.817], [14.224, -12.233, 21.817], [18.937, -20.33, 21.817], [18.264, -17.817, 21.817], [17.59, -15.304, 21.817], [16.917, -12.792, 21.817], [11.756, -15.676, 24.084], [11.082, -13.164, 24.084], [10.409, -10.651, 24.084], [9.736, -17.631, 24.084], [9.063, -15.118, 24.084], [14.449, -16.235, 24.084], [13.775, -13.722, 24.084], [13.102, -11.21, 24.084], [12.429, -18.189, 24.084], [17.142, -16.793, 24.084], [16.468, -14.281, 24.084], [15.795, -11.768, 24.084], [15.122, -18.748, 24.084], [8.389, -12.606, 24.084], [19.161, -14.839, 24.084], [18.488, -21.818, 24.084], [17.815, -19.306, 24.084]]}, "structure_relaxed_by_DFT": {"cell_angstrom": [[0.0, -9.492, 0.0], [11.445, -4.746, 0.0], [0.0, 0.0, 29.584]], "elements": ["O", "O", "O", "O", "O", "O", "O", "O", "Sn", "Sn", "Sn", "Sn", "Sn", "Sn", "Sn", "Sn", "O", "O", "O", "O", "O", "O", "O", "O", "O", "O", "O", "O", "O", "O", "O", "O", "Sn", "Sn", "Sn", "Sn", "Sn", "Sn", "Sn", "Sn", "O", "O", "O", "O", "O", "O", "O", "O", "O", "O", "O", "O", "O", "O", "O", "O", "Sn", "Sn", "Sn", "Sn", "Sn", "Sn", "Sn", "Sn", "O", "O", "O", "O", "O", "O", "O", "O", "O", "O", "O", "O", "O", "O", "O", "O", "Sn", "Sn", "Sn", "Sn", "Sn", "Sn", "Sn", "Sn", "O", "O", "O", "O", "O", "O", "O", "O", "Pt", "Pt", "Pt", "Pt", "Pt", "Pt", "Pt", "Pt", "Pt", "Pt", "Pt", "Pt", "Pt", "Pt", "Pt", "Pt", "Pt", "Pt", "Pt", "Pt", "Pt", "Pt", "Pt", "Pt", "Pt", "Pt", "Pt", "Pt", "Pt", "Pt", "Pt", "Pt", "Pt", "Pt", "Pt", "Pt", "Pt", "Pt", "Pt", "Pt", "Pt", "Pt", "Pt", "Pt", "Pt", "Pt", "Pt", "Pt", "Pt", "Pt", "Pt", "Pt", "Pt", "Pt", "Pt", "Pt", "Pt", "Pt", "Pt", "Pt", "Pt", "Pt", "Pt", "Pt", "Pt", "Pt", "Pt", "Pt"], "positions_angstrom": [[0.983, -6.24, 5.5], [0.983, -1.494, 5.5], [6.706, -6.24, 5.5], [6.706, -10.986, 5.5], [3.845, -5.627, 5.5], [3.845, -10.373, 5.5], [9.567, -5.627, 5.5], [9.567, -10.373, 5.5], [5.083, -6.936, 6.372], [5.083, -2.191, 6.372], [10.806, -6.936, 6.372], [10.806, -11.682, 6.372], [2.222, -9.676, 6.372], [2.222, -4.93, 6.372], [7.944, -9.676, 6.372], [7.944, -4.93, 6.372], [3.373, -8.028, 7.063], [3.373, -3.282, 7.063], [9.096, -8.028, 7.063], [9.096, -12.774, 7.063], [0.512, -8.584, 7.063], [0.512, -3.838, 7.063], [6.234, -8.584, 7.063], [6.234, -3.838, 7.063], [4.89, -6.2, 8.25], [4.89, -10.946, 8.25], [10.613, -6.2, 8.25], [10.613, -10.946, 8.25], [2.029, -5.666, 8.251], [2.029, -0.92, 8.251], [7.751, -5.666, 8.251], [7.751, -10.412, 8.251], [3.218, -7.165, 8.975], [3.218, -2.419, 8.975], [8.941, -7.165, 8.975], [8.941, -11.911, 8.975], [0.357, -9.447, 8.975], [0.357, -4.701, 8.975], [6.079, -9.447, 8.975], [6.079, -4.701, 8.975], [4.428, -8.57, 9.797], [4.428, -3.824, 9.797], [10.15, -8.57, 9.797], [10.15, -13.316, 9.797], [1.566, -8.041, 9.797], [1.566, -3.295, 9.797], [7.289, -8.041, 9.797], [7.289, -3.295, 9.797], [0.258, -5.638, 10.844], [0.265, -0.876, 10.847], [5.98, -5.626, 10.835], [5.987, -10.378, 10.826], [3.124, -6.232, 10.841], [3.123, -1.496, 10.844], [8.837, -6.222, 10.833], [8.85, -10.984, 10.83], [1.443, -7.117, 11.654], [1.426, -2.366, 11.656], [7.159, -7.122, 11.642], [7.171, -11.871, 11.623], [4.305, -9.49, 11.622], [4.294, -4.735, 11.648], [10.02, -9.509, 11.664], [10.023, -4.737, 11.644], [5.44, -7.966, 12.42], [5.482, -3.234, 12.424], [11.16, -7.978, 12.421], [11.216, -12.762, 12.475], [2.604, -8.645, 12.418], [2.585, -3.864, 12.448], [8.32, -8.627, 12.44], [8.347, -3.855, 12.455], [1.374, -6.251, 13.518], [1.378, -1.582, 13.578], [7.002, -6.206, 13.479], [7.052, -10.931, 13.442], [4.176, -5.551, 13.52], [4.256, -10.323, 13.496], [9.892, -5.668, 13.475], [9.902, -10.44, 13.521], [5.289, -7.047, 14.282], [5.411, -2.302, 14.283], [11.009, -7.119, 14.318], [11.143, -11.869, 14.362], [2.554, -9.527, 14.294], [2.441, -4.692, 14.34], [8.184, -9.548, 14.326], [8.212, -4.817, 14.304], [3.507, -7.794, 14.958], [3.718, -3.129, 14.966], [9.194, -7.951, 14.974], [9.451, -12.844, 15.071], [0.791, -8.856, 14.976], [0.519, -4.051, 14.93], [6.42, -8.591, 15.01], [6.61, -3.786, 14.986], [10.656, -15.901, 16.912], [9.75, -13.44, 17.061], [8.805, -10.931, 16.772], [8.848, -17.846, 17.032], [7.941, -15.424, 16.828], [13.207, -16.616, 17.052], [12.478, -13.983, 17.015], [11.657, -11.502, 16.958], [11.395, -18.462, 17.002], [15.71, -17.364, 17.026], [15.037, -14.792, 16.866], [14.699, -12.244, 17.008], [13.896, -19.279, 16.96], [6.953, -13.065, 17.045], [17.568, -15.398, 16.802], [17.598, -22.291, 17.031], [16.617, -19.864, 16.818], [10.822, -17.272, 19.393], [10.109, -14.747, 19.361], [9.44, -12.235, 19.407], [8.734, -9.765, 19.297], [8.135, -16.738, 19.387], [13.508, -17.906, 19.426], [12.814, -15.32, 19.367], [12.139, -12.802, 19.406], [11.434, -10.295, 19.374], [16.177, -18.5, 19.377], [15.528, -15.969, 19.378], [14.858, -13.459, 19.389], [14.174, -20.457, 19.355], [18.858, -19.006, 19.388], [18.208, -16.506, 19.358], [17.525, -14.024, 19.391], [16.892, -21.012, 19.321], [10.865, -18.658, 21.749], [10.191, -16.145, 21.749], [9.518, -13.632, 21.749], [8.845, -11.12, 21.749], [8.172, -8.607, 21.749], [13.558, -19.216, 21.749], [12.884, -16.703, 21.749], [12.211, -14.191, 21.749], [11.538, -11.678, 21.749], [16.25, -19.774, 21.749], [15.577, -17.262, 21.749], [14.904, -14.749, 21.749], [14.231, -12.236, 21.749], [18.944, -20.333, 21.749], [18.27, -17.82, 21.749], [17.597, -15.307, 21.749], [16.924, -12.795, 21.749], [11.762, -15.68, 24.016], [11.089, -13.167, 24.016], [10.416, -10.654, 24.016], [9.742, -17.634, 24.016], [9.069, -15.121, 24.016], [14.455, -16.238, 24.016], [13.782, -13.725, 24.016], [13.109, -11.213, 24.016], [12.435, -18.192, 24.016], [17.148, -16.796, 24.016], [16.475, -14.284, 24.016], [15.802, -11.771, 24.016], [15.128, -18.751, 24.016], [8.396, -12.609, 24.016], [19.168, -14.842, 24.016], [18.495, -21.822, 24.016], [17.821, -19.309, 24.016]]}, "run_times": ["search of a film's placings with PET-MAD (164 atoms): 117 s on 16 vCPUs (Intel Xeon).", "r²SCAN+rVV10 relaxation of a slab, 5 runs (68 to 164 atoms): 69 to 526 s each on 16 vCPUs (AMD EPYC, Intel Xeon).", "r²SCAN+rVV10 levels of a slab (164 atoms): 149 s on 16 vCPUs (Intel Xeon)."]}